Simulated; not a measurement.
{"formula": "Ta3N5", "space_group": "Cmcm", "property": "point defect", "of": {"defect": "Sb on Ta's site", "site": ["Ta", "8f", 0, 0.1334, 0.56]}, "method": {"name": "HSE06 supercell at one k-point, with the atoms relaxed from where r²SCAN left them after a search in PBEsol, and corrected for its size, with r²SCAN's changes of energy in a larger supercell of 160 atoms", "program": "VASP 6.6.1, with our DFT code for the band gap and the permittivities, and pydefect 0.10.1 for the correction", "known_error": "This sort of defect wasn't checked systematically, but donors' levels deeper than 0.1 eV were 0.3 eV from measured ones on average, and anion vacancies' 0.5 eV; those tests had no larger supercell and no relaxation in the hybrid. This method failed a later check on impurities of many sorts, though it would have passed without the cases in Ge. It missed 11 of 52 measured levels, and we allowed at most a fifth. With each missed one put at a band edge, it was off by 17% of the gap on average, and a guess of mid-gap by 24%. That leaves out 54 more, which it hadn't settled or hadn't been run for. Of the 33 in hosts other than Ge it missed 2, and was off by 9%, against that guess's 24%."}, "notes": ["An electron that might trap itself beside it wasn't sought. Only the nearest neighbours are listed, so longer bonds may be left out. An element's sites are numbered in the order in which the structure lists them.", "The remaining notes are on the crystal's structure and ground state.", "The gap in r²SCAN is typically 20 to 30% too narrow, by our tests."], "values": {"host_band_gap_eV": 2.24, "stable_charges": [0], "transition_levels": []}, "structure": {"cell": {"a": 3.873, "b": 10.26, "c": 10.296}, "sites": [["Ta", "4c", 0, 0.1968, 0.25], ["Ta", "8f", 0, 0.1334, 0.56], ["N", "4c", 0, 0.7631, 0.25], ["N", "8f", 0, 0.047, 0.1188], ["N", "8f", 0, 0.3079, 0.0741]], "relaxed_in": "r²SCAN", "starting_structure": "a measured one from the Crystallography Open Database"}, "ground_state": {"method": "r²SCAN", "program": "our DFT code", "energy_above_hull_meV_per_atom": 0, "magnetic_order": "none"}, "notes_on_the_results": {"notes": ["Charges from +2 to −2 were calculated, in a supercell of 80 atoms whose images lie 10.3 Å apart. There, at one mean-value k-point, away from Γ, VASP relaxed 56 defect structures with PBEsol, and then, with r²SCAN, the best at each charge that the defect held. A relaxation stops, often at its first step in the second functional, once it is predicted to gain under 4 meV more in the first or 8 meV in the second, and that gain is counted. One that runs out of steps may have up to 50 meV left. The size correction (after Kumagai and Oba) uses a static permittivity of 33 to 56 by axis. Each of two sites of Ta had its own search through the charges. The numbers here are for the site Ta2, on which the defect costs least in r²SCAN, to within 0.1 eV, in mid-gap.", "VASP then relaxed the perfect cell and five of the defect's structures in HSE06, on the same lattice. The perfect cell's atoms moved by up to 0.01 Å, which gained 0.02 eV, and the defect's structures were given the same moves beforehand. The valence-band top is the perfect cell's highest level, moved by r²SCAN's step from its k-point to the true top, and the gap of 2.2 eV is HSE06's by our DFT code. These values leave out spin–orbit coupling, which hardly changes the ground state's gap.", "With r²SCAN, VASP also relaxed the states that are stable or nearly so in a larger supercell, of 160 atoms whose images lie 12.9 Å apart, and corrected them likewise. That changed their energies by −0.01 eV at 0 and +0.04 eV at −2. HSE06 wasn't run in that cell, and its energies at those charges are given the same changes.", "The defect is neutral at every Fermi level, with no level found in the gap. No positive state was found to be stable in the gap (though the crossing (+2/0) lies only 0.08 eV inside the valence band). No negative state was found to be stable in the gap (though the crossing (0/−1) lies only 0.22 eV inside the conduction band).", "Counting from the valence-band top, the study from r²SCAN's energies, in the same gap, has no level in the gap.", "At a charge of 0, it has 6 N at 2.00 to 2.24 Å, where Ta had 6 N at 1.95 to 2.25 Å.", "At a charge of +2 it can rearrange, but the best such structure that was found misses being stable by 0.17 eV where it comes nearest: it has 6 N at 1.94 to 2.42 Å, where Ta had 6 N at 1.95 to 2.25 Å, and lies 0.4 Å off the site, and one N atom has moved 0.9 Å off its site, and two N have formed a bond of 1.58 Å.", "The defect's own relaxation in HSE06 gained 0.02 eV at +2, 0.01 eV at +1, 0.00 eV at 0, 0.00 eV at −1 and 0.01 eV at −2.", "The levels on the other site are only for information, and are from r²SCAN's energies in the first supercell, counted from HSE06's valence-band top. On Ta1 it costs 0.01 eV less in mid-gap, and has (0/−2) at 2.15 eV.", "The functionals r²SCAN and HSE06 agree that this defect stays neutral, with no donor or acceptor level. The defect has no settled list of charges in DD-RSH-CAM. No level has a value in two of them. These results aren't independent: each hybrid starts from r²SCAN's structures and spins and tries no other charge, and r²SCAN takes HSE06's band edges.", "Across a series of dopants on Ta's site in this crystal, r²SCAN and HSE06 agree on the trend of the levels that both give as values. Among 7 dopants, 10 pairs of those levels have the same charges and lie at least 5% of the gap apart in some functional, and both put 10 of these pairs in the same order. That leaves out any level that one of them doesn't settle, on which they may agree less. On whether a dopant can turn positive, negative, both or neither anywhere in the gap, they agree for 10 of the 10 whose stable charges both give. DD-RSH-CAM has too few of those levels to be compared."]}, "run_times": {"this_property": ["Our DFT code, r²SCAN single point (16 atoms, 48 k-points): 7 s on 4 vCPUs (AMD EPYC).", "Our DFT code, HSE06 single point with band energies (16 atoms, 81 k-points, bands at 10 k-points): 2.4 min on 16 vCPUs (AMD EPYC).", "Our DFT code, r²SCAN single point with band energies (16 atoms, 96 k-points, bands at 4 k-points): 10 s on 4 vCPUs (AMD EPYC).", "Our DFT code, r²SCAN DFPT Γ-point phonons, permittivity and Born charges with their ground state (16 atoms, 80 k-points, further k-points of its own for the field's response): 58 s on 16 vCPUs (Intel Xeon).", "pydefect, finite-size charge corrections, 64 runs: 2 to 4 s each on 4 vCPUs, summing to 2.4 min.", "Its runs, timed or not, include those on the perfect crystal, and the semilocal search for the defect's structures."]}}